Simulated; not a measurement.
{"formula": "Ca2La2Mg3", "space_group": "Cmmm", "property": "electric field gradients and quadrupole couplings", "method": {"name": "r²SCAN", "program": "dft", "known_error": "In our tests on 74 crystals, none a known magnet or with a U, 83 quadrupole couplings lay typically 10% from the measured ones, but small ones can be far off, and in four salts with nearly degenerate d orbitals Fe's Mössbauer splittings were mostly 1.6 to 3 times too large."}, "notes": ["The gradients are those of the magnetic state, whose order, uneven filling of the orbitals or slight distortion can give a site a gradient or an asymmetry that the structure's symmetry forbids."], "caution": "Some of these results are doubtful; see the notes after them.", "structure": {"cell": {"a": 3.998, "b": 30.768, "c": 3.884}, "sites": [["Ca", "4i", 0, 0.1958, 0], ["La", "4i", 0, 0.0653, 0], ["Mg", "2c", 0.5, 0, 0.5], ["Mg", "4j", 0, 0.3694, 0.5]], "relaxed_in": "r²SCAN", "starting_structure": "a calculated one from the Alexandria database"}, "values": {"sites": null}, "ground_state": {"method": "r²SCAN", "program": "dft", "energy_above_hull_meV_per_atom": 53, "magnetic_order": "antiferromagnetic"}, "notes_on_the_results": {"notes": ["The gradients are for atoms at rest. Vzz is the tensor's principal value of largest size, in 10²¹ V/m², and η its asymmetry. C_Q is the size of eQVzz/h, for ¹³⁹La, which has spin 7/2 and Q = +206 mb (Stone, IAEA, INDC(NDS)-0833, 2021). A site's number counts its element's sites in the structure's order. None is given as a value, since a gradient at La didn't settle.", "The gradient at La didn't settle, since its Vzz of about −1.57 changes by 0.63 on a coarser mesh of k-points.", "Vzz at other sites: Ca +0.43 (with η = 0.83, so of unsure sign), Mg1 +0.12, Mg2 +0.15. Vzz at Mg1 is unsure, since it changes much with the k-points.", "At another element's site that isn't called unsure, a coarser mesh of k-points may change the gradient by up to a quarter, or by 0.04 × 10²¹ V/m² where it is small.", "The remaining notes are on the crystal's structure and ground state.", "Only some starts reach its moments, and DFT often gives such a metal moments that the real one lacks, so this one's may not be real."]}, "run_times": {"this_property": ["r²SCAN single point with electric field gradients, 2 runs (7 atoms, spin-polarised): 5.5 min (1,680 k-points) and 7.9 min (896 k-points) on 16 vCPUs (AMD EPYC)."]}}